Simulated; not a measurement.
{"property": "XPS core-level shifts at a defect", "host": "wurtzite ZnO", "formula": "ZnO", "space_group": "P6_3mc", "defect": "S on a site of O next to an interstitial Li", "symbol": "S_O–Li_i(+1)", "charge": 1, "series": ["Core-level shifts of Li in wurtzite ZnO", "Core-level shifts of S in wurtzite ZnO", "Core-level shifts of the host's atoms around a guest on a site of O next to an interstitial Li in wurtzite ZnO"], "method": "Every value is calculated by DFT, and not measured, in the plane-wave PAW program VASP 6.6.1. The cell has 140 sites, on a lattice from r²SCAN in our DFT code, with one mean-value k-point, a cutoff of 410 eV, a finer grid for the density than usual and the PAW files Li_GW, O, S_GW and Zn. The start is the lowest state of this charge in an earlier search of many sites, shapes and spins, in r²SCAN and HSE06. Its relaxation is in the meta-GGA r²SCAN, as a closed shell. That state's bonds, charges and core levels are used to choose at most three atoms, within 5.5 Å of the defect. On that structure, r²SCAN, the screened hybrid HSE06 and the GGA PBEsol give each one's binding energy as the difference of two total energies (ΔSCF), without and with a whole core hole. Its electron leaves the cell, the valence electrons relax, and the atoms and the other core electrons are held. The hole has no spin, and there is no spin–orbit coupling. Such an energy holds a constant of the PAW file, so only its shift is given, from a reference in the same supercell. Our own code aligns each cell with the perfect one by its far atoms' core levels, and takes out the potential of a charged defect's images, as Kumagai and Oba's point charges (Phys. Rev. B 89, 195205) in the crystal's calculated static permittivity. Bader charges are from critic2, with the smooth valence density summed in the whole density's basins, so they can differ from all-electron ones. The warm-ups start from neutral atoms' density, which in a charged cell draws a harmless warning from VASP's mixer (BRMIX).", "definitions": "A positive shift is to a higher binding energy. It's that between two peaks of one sample, with one Fermi level, in the limit of few defects. A defect that moves the Fermi level also moves all the peaks together, which isn't counted. A charged defect's own potential is counted, with no screening by free carriers or by a nearby defect of the other sign. The initial-state part is from the Kohn–Sham core level in the ground state, and the screening part is the rest, which is negative where the electrons screen the hole better than at the reference. The final state is the one that an SCF with a closed shell reached, and there are no satellites, widths or intensities. Few atoms lie beside a dilute defect, so a shift doesn't show that its peak could be seen. A small v is a vacancy.", "lab_check": "This method missed its lab check, whose mark was a mean miss of 25%. On 36 shifts of a host's atom with one or two known bonds changed, r²SCAN's mean miss was 0.63 eV, or 56% of the measured shifts' mean size (59% in HSE06 and 52% in PBEsol). Of the 34 that were measured at 0.3 eV or more, it gave 33 the right sign and 1 almost no shift, but it gave the smaller shift of Si–H in silicon the wrong sign. All are lines of O, C, Si, Ge or As, so no metal's line was checked, and none was measured at a lone defect in a bulk crystal. They are of the same bond at a surface, at an interface or in a film, where its strain, screening and charge differ. Our shift was too large in 13 of the 14 where our defect was charged (mostly O–H), and too small in 15 of the 22 where it was neutral. On 6 shifts between two forms of a guest, mostly in heavily doped or implanted samples, r²SCAN's mean miss was 2.55 eV (89%), with every sign right. Most of that miss is from two shifts in SiO₂ between forms of opposite charge, which it made about 2.5 times too large.", "known_error": "In our tests in r²SCAN, a cell about twice as large moved 35 shifts at 16 charged defects by a mean 0.02 eV (1.5% of their mean size) and at most 0.08, and 12 shifts at 6 neutral ones by a mean 0.04 eV (6%) and at most 0.15, at a deep defect in silicon. A cutoff of 600 eV with harder PAW files for the light elements moved 20 shifts by a mean 0.01 eV (0.7%). Like atoms' core levels in the perfect cells differ by up to 0.04 eV, and mostly by under 0.01, so a shift of under 0.1 eV means little. Searching 61 defects again, with three times the random moves, found a lower state at 7 of their 183 stable charges (4%).", "notes": ["In our tests on a few gas molecules, the frozen core of this PAW file for S made S 2p shifts about 6% larger than all-electron ΔSCF's in PySCF."], "lines": [{"line": "Li 1s", "atom": "Li1", "which": "the defect's own Li", "neighbours_in_r²SCAN": "3 O at 1.93 to 1.94 Å, 6 Zn at 2.42 to 2.50 Å and 1 S at 2.57 Å", "Bader_charge_in_r²SCAN_e": 0.84, "against": "the line of Li_Zn(-1) in the same crystal", "shift_eV": {"r²SCAN": 2.56, "HSE06": 2.6, "PBEsol": 2.29}, "agreement_between_methods": "The three methods agree on the sign. They span 0.31 eV, or 12% of their mean size.", "parts_in_r²SCAN_eV": {"initial_state": 3.03, "screening": -0.47}, "alignment_and_images_included_in_r²SCAN_eV": 0.87, "reference_sites_in_r²SCAN": [{"neighbours": "4 O at 1.97 to 1.98 Å", "Bader_charge_e": 0.86}]}, {"line": "S 2p", "atom": "S2", "which": "the defect's own S", "neighbours_in_r²SCAN": "4 Zn at 2.25 to 2.27 Å and 1 Li at 2.57 Å", "Bader_charge_in_r²SCAN_e": -1.01, "against": "the line of S_O(0) in the same crystal", "shift_eV": {"r²SCAN": 0.55, "HSE06": 0.57, "PBEsol": 0.52}, "agreement_between_methods": "The three methods agree on the sign. They span 0.05 eV, or 9% of their mean size.", "parts_in_r²SCAN_eV": {"initial_state": 0.55, "screening": 0.0}, "alignment_and_images_included_in_r²SCAN_eV": 0.37, "reference_sites_in_r²SCAN": [{"neighbours": "4 Zn at 2.24 to 2.25 Å", "Bader_charge_e": -0.98}]}, {"line": "Zn 2p", "atom": "Zn9", "which": "the Zn whose bonds the defect changes most, or one of several such, which is on or near a site of its own, 2.3 Å from the nearest part of the defect", "neighbours_in_r²SCAN": "3 O at 1.90 to 2.03 Å, 1 S at 2.27 Å and 1 Li at 2.45 Å", "Bader_charge_in_r²SCAN_e": 1.17, "against": "the line of Zn in the perfect crystal", "shift_eV": {"r²SCAN": 0.86, "HSE06": 0.85, "PBEsol": 0.83}, "agreement_between_methods": "The three methods agree on the sign. They span 0.03 eV, or 4% of their mean size.", "parts_in_r²SCAN_eV": {"initial_state": 1.25, "screening": -0.39}, "alignment_and_images_included_in_r²SCAN_eV": 0.45, "reference_sites_in_r²SCAN": [{"neighbours": "4 O at 1.97 to 1.98 Å", "Bader_charge_e": 1.27}]}], "structure_in_r²SCAN": {"shape": "One Li lies between the sites, with 3 O at 1.93 to 1.94 Å, 6 Zn at 2.42 to 2.50 Å and 1 S at 2.57 Å. One S lies on a 4-fold site of O, with 4 Zn at 2.25 to 2.27 Å and 1 Li at 2.57 Å. Those two atoms are 2.57 Å apart.", "largest_force_eV_per_Å": 0.02, "triplet_above_the_closed_shell_at_this_structure_and_k_point_eV": 2.08, "nearest_and_most_shifted_atoms": {"columns": "atom, x, y and z (Å from the defect's middle), Bader charge (e), and initial-state shift (eV; Li 1s, O 1s, S 2p and Zn 2p) from its own site in the perfect crystal, or for one of the defect's own atoms from its reference", "rows": ["Li1 0.773 -0.447 0.923 +0.84 +3.03", "S2 -0.772 0.447 -0.923 -1.01 +0.55", "O3 -0.723 -1.402 1.690 -1.31 +0.60", "O4 0.853 1.327 1.693 -1.31 +0.60", "O5 2.342 -1.356 1.608 -1.32 +0.61", "Zn6 -2.625 1.516 -0.220 +1.20 +0.81", "Zn7 -0.800 0.467 -3.189 +1.21 +0.78", "Zn8 1.047 1.649 -0.304 +1.17 +1.25", "Zn9 -0.903 -1.734 -0.310 +1.17 +1.25", "Zn10 -0.918 0.529 2.359 +1.26 +0.83", "Zn11 2.530 -1.461 -0.424 +1.25 +0.78", "Zn12 2.552 0.499 2.401 +1.25 +0.68", "Zn13 0.839 -2.464 2.399 +1.25 +0.68", "O14 2.489 0.459 -0.916 -1.28 +0.52", "O15 0.851 -2.390 -0.915 -1.28 +0.53", "O16 -0.809 -1.447 -3.621 -1.27 +0.32"]}, "references": {"Li_Zn(-1)": "One Li lies on a 4-fold site of Zn, with 4 O at 1.97 to 1.98 Å.", "S_O(0)": "One S lies on a 4-fold site of O, with 4 Zn at 2.24 to 2.25 Å."}, "primitive_cell_Å": ["3.2354 0.0000 0.0000", "-1.6177 2.8020 0.0000", "0.0000 0.0000 5.2115"], "supercell_matrix": [[2, 4, -1], [1, -3, -1], [-4, -3, -1]], "nearest_image_Å": 12.4}, "run_times": ["r²SCAN relaxation in VASP, with core levels and a triplet's single point, 3 runs (140 to 141 atoms): 583 to 879 s each on 16 vCPUs (AMD EPYC).", "r²SCAN relaxation of the perfect cell in VASP, with core levels (140 atoms): 606 s on 16 vCPUs (AMD EPYC).", "r²SCAN single point in VASP, and its Bader charges in critic2, 4 runs (140 to 141 atoms): 368 to 575 s each on 16 vCPUs (AMD EPYC).", "r²SCAN single points without a core hole and with each, in VASP, from a semilocal warm-up, 5 runs (140 to 141 atoms): 457 to 1,183 s each on 16 vCPUs (AMD EPYC, Intel Xeon).", "HSE06 single point without a core hole, in VASP, from a semilocal warm-up, 4 runs (140 to 141 atoms): 999 to 2,441 s each on 16 vCPUs (AMD EPYC, Intel Xeon).", "HSE06 single point with a core hole, in VASP, from a semilocal warm-up, 7 runs (140 to 141 atoms): 1,057 to 1,996 s each on 16 vCPUs (AMD EPYC, Intel Xeon).", "PBEsol single points without a core hole and with each, in VASP, from a semilocal warm-up, 5 runs (140 to 141 atoms): 369 to 656 s each on 16 vCPUs (AMD EPYC).", "PBEsol single point without a core hole, in VASP, from a semilocal warm-up (140 atoms): 241 s on 16 vCPUs (AMD EPYC)."]}